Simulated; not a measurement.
{"formula": "Y3CuGeSe7", "space_group": "P6_3", "property": "point defect", "of": {"defect": "Zr on Y's site"}, "method": {"name": "DD-RSH-CAM supercell at one k-point, with the atoms held where r²SCAN left them after a search in PBEsol, and corrected for its size", "program": "VASP 6.6.1, with our DFT code for the band gap and the permittivities, and pydefect 0.10.1 for the correction", "known_error": "Seventeen donors' levels were 0.19 eV from measured ones on average, but the six deeper than 0.1 eV were 0.4 off and the worst 1.7."}, "notes": ["Charges from +1 to −1 were calculated, in a supercell of 48 atoms whose images lie 10.3 Å apart. There, at one mean-value k-point, away from Γ, VASP relaxed eleven defect structures with PBEsol, and then, with r²SCAN, the best at each charge that the defect held. A relaxation stops, often at its first step in the second functional, once it is predicted to gain under 4 meV more in the first or 8 meV in the second, and that gain is counted. One that runs out of steps may have up to 50 meV left. The size correction (after Kumagai and Oba) uses a static permittivity of 16.2 to 16.9 by axis.", "Only the nearest neighbours are listed, so longer bonds may be left out.", "The remaining notes are on the crystal's structure and ground state.", "r²SCAN puts Cu's and Ag's filled d levels too high, so such a compound's gap is typically 0.6 to 1.1 eV too narrow, and can close."], "caution": "Some of these results are doubtful; see the notes after them.", "structure": {"cell": {"a": 10.267, "c": 6.18}, "sites": [["Y", "6c", 0.1406, 0.3573, 0], ["Cu", "2a", 0, 0, 0.4282], ["Ge", "2b", "1/3", "2/3", 0.5832], ["Se", "2b", "1/3", "2/3", 0.2038], ["Se", "6c", 0.0938, 0.5724, 0.7456], ["Se", "6c", 0.1064, 0.2615, 0.4491]], "relaxed_in": "r²SCAN", "starting_structure": "a calculated one from the Materials Project"}, "values": {"host_band_gap_eV": 2.32, "stable_charges": [1, 0], "transition_levels": [{"charges": "+1/0", "above_valence_band_eV": 1.76, "below_conduction_band_eV": 0.56}]}, "ground_state": {"method": "r²SCAN", "program": "our DFT code", "energy_above_hull_meV_per_atom": 9, "magnetic_order": "none"}, "notes_on_the_results": {"notes": ["VASP then ran DD-RSH-CAM on three of the defect's structures and on the perfect cell, with the atoms held. Those are the states that were stable in r²SCAN or might become so, with any other spin that lay lowest in PBEsol but that neither of the two could hold, and the hybrid hasn't tested any other charge. The valence-band top is the perfect cell's highest level, moved by r²SCAN's step from its k-point to the true top, and the gap of 2.3 eV is DD-RSH-CAM's by our DFT code. DD-RSH-CAM's share of exact exchange falls from 100% at short range to 12% at long range, which is the inverse of the crystal's electronic permittivity, and is half way between at 0.4 Å. In our tests DD-RSH-CAM gives Cu₂O its measured gap, but makes those of CuCl, CuBr and CuI 0.5 to 0.8 eV too wide.", "As the Fermi level rises through the gap, the defect's charge goes from +1 to 0. (+1/0) lies 1.76 eV above the valence-band top and 0.56 eV below the conduction-band bottom. No negative state was found to be stable in the gap (though the crossing (0/−1) lies only 0.05 eV inside the conduction band).", "Counting from the valence-band top, the study from r²SCAN's energies, in HSE06's gap of 2.1 eV, has (+1/0) at 1.65 eV. That puts (+1/0) 0.41 eV below HSE06's conduction-band bottom.", "At a charge of +1, it has 7 Se at 2.69 to 3.15 Å and 1 Cu at 3.07 Å, where Y had 7 Se at 2.85 to 3.22 Å and 1 Cu at 3.23 Å. At a charge of 0, with one unpaired electron and 82% of the atoms' spin on one Zr, it has 7 Se at 2.80 to 3.18 Å and 1 Cu at 3.22 Å, where Y had 7 Se at 2.85 to 3.22 Å and 1 Cu at 3.23 Å.", "Where Zr has a partly filled d or f shell, its levels are less sure, since its structures and spins come from semilocal functionals, and a hybrid too can misplace such a shell. At a charge of −1 the extra electrons spread widely from each of the search's usual starting structures that settled in PBEsol, whose conduction band lies too low. So four distorted starting structures were relaxed again at a k-point where that band lies 0.28 eV higher. None gave a settled structure with those electrons localised in the gap. A DX centre isn't ruled out."]}, "run_times": {"this_property": ["Our DFT code, r²SCAN DFPT permittivity and Born charges with their ground state (24 atoms, 45 k-points, further k-points of its own for the field's response): 85 s on 16 vCPUs (AMD EPYC).", "Our DFT code, RPA@r²SCAN dielectric matrix at one q-point with its ground state (24 atoms, 2 k-points, 2,353 empty bands, 100 eV screening cutoff): 2.2 min on 16 vCPUs (AMD EPYC).", "Our DFT code, DD-RSH-CAM single point (24 atoms, 45 k-points): 4.0 min on 32 vCPUs (AMD EPYC).", "Our DFT code, DD-RSH-CAM's screened stand-in single point with band energies (24 atoms, 45 k-points, bands at 2 k-points): 5.5 min on 32 vCPUs (AMD EPYC).", "Our DFT code, r²SCAN single point (24 atoms, 36 k-points): 33 s on 4 vCPUs (AMD EPYC).", "Our DFT code, HSE06 single point with band energies (24 atoms, 45 k-points, bands at 2 k-points): 3.8 min on 32 vCPUs (AMD EPYC).", "Our DFT code, r²SCAN single point with band energies (24 atoms, 45 k-points, bands at 4 k-points): 33 s on 4 vCPUs (AMD EPYC).", "Our DFT code, r²SCAN DFPT Γ-point phonons, permittivity and Born charges with their ground state (24 atoms, 45 k-points, further k-points of its own for the field's response): 3.3 min on 16 vCPUs (AMD EPYC).", "pydefect, finite-size charge corrections, 14 runs: 2 to 3 s each on 4 vCPUs, summing to 29 s.", "Its runs, timed or not, include those on the perfect crystal, and the semilocal search for the defect's structures."]}}